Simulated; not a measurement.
{"formula": "Rb2S", "space_group": "Fm-3m", "property": "relaxed structure and ground state", "method": {"name": "PBE0", "program": "dft", "in_general": "The crystal is relaxed with density functional theory in a plane-wave PAW code, using PBE0, a hybrid functional with a quarter of exact exchange, with spin. DFT starts from a learned potential's guess (PET-MAD or PET-OMat) where that lies near the starting structure, and from the starting structure too where the guess goes far. A few collinear magnetic orders are tried wherever a moment survives, and the relaxation keeps the starting symmetry unless such an order lowers it. All this is at 0 K, for perfectly ordered crystals, without zero-point energy, spin–orbit coupling, a Hubbard U or long-range dispersion forces. Here r²SCAN relaxes each crystal first and searches its magnetic orders. PBE0 then relaxes it again on a coarser k-mesh, and its energy is corrected to the usual mesh by the change that r²SCAN shows between the two. In HSE06, where we tested it, that leaves an error of about 2 meV per atom in an insulator, and up to 20 in a metal. Where both functionals give a crystal no moments and a gap of over 0.15 eV, and r²SCAN shows that the coarser mesh displaces its structure, that is corrected in the same way."}, "structure": {"cell": {"a": 7.777}, "sites": [["Rb", "8c", 0.25, 0.25, 0.25], ["S", "4a", 0, 0, 0]], "relaxed_in": "PBE0", "starting_structure": "a measured one from the Crystallography Open Database", "before_relaxation": {"space_group": "Fm-3m", "cell": {"a": 7.65}, "sites": [["Rb", "8c", 0.25, 0.25, 0.25], ["S", "4a", 0, 0, 0]]}}, "values": {"volume_Å3_per_atom": 39.2, "density_g_per_cm3": 2.87, "formation_energy_eV_per_atom": -1.113, "band_gap_eV": 3.61, "least_direct_gap_eV": 3.98, "magnetic_order": "none"}, "measured": ["Measured at an unlisted temperature: a = 7.650 Å (Wyckoff, Crystal Structures, volume 1, 1963; COD 9009068). The relaxed volume is 5.1% larger."], "notes_on_the_results": {"notes": ["Relaxed Rb₂S: space group Fm-3m, 3 atoms in the primitive cell, 39.20 Å³ per atom, 2.87 g/cm³", "Neighbours: Rb has 4 S at 3.37 Å [RbS₄ tetrahedron]. S has 8 Rb at 3.37 Å [SRb₈ cube]. The shortest Rb–Rb distance is 3.89 Å.", "Formation energy: −1.113 eV per atom, from bcc Rb (space group Im-3m) and orthorhombic S₈ (space group Fddd).", "Magnetism: no moments.", "r²SCAN had relaxed the crystal to 39.09 Å³ per atom.", "Band gap (PBE0): 3.61 eV, indirect, from X to Γ. The least direct gap is 3.98 eV, at Γ. On this structure r²SCAN's gap is 2.35 eV, and its least direct gap is 2.72 eV."]}, "run_times": {"this_calculation": ["r²SCAN single point, 3 runs (3 atoms): from 3 s (5×5×5 k-mesh, spin-polarised) to 3 s (4×4×4 k-mesh) on 4 vCPUs (AMD EPYC), summing to 9 s.", "r²SCAN relaxation, 2 runs (3 atoms): 3 s (5×5×5 k-mesh, 4 steps) and 4 s (7×7×7 k-mesh, 2 steps) on 4 vCPUs (AMD EPYC).", "PBE0 relaxation (3 atoms, 4×4×4 k-mesh, 4 steps): 8 s on 16 vCPUs (AMD EPYC).", "r²SCAN single point with band energies, 2 runs (3 atoms, 5×5×5 k-mesh): 3 s (bands at 6 k-points) and 4 s (bands at 33 k-points) on 4 vCPUs (AMD EPYC).", "PBE0 single point with band energies (3 atoms, 5×5×5 k-mesh, bands at 1 k-point): 9 s on 16 vCPUs (AMD EPYC).", "Together these used 6.1 vCPU-minutes."]}}